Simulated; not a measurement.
{"formula": "PtSn", "space_group": "Pnma", "property": "relaxed structure and formation energy", "method": {"name": "r²SCAN", "program": "our DFT code", "known_error": "On alloys and other crystals with few anions or none in our tests, it missed measured formation enthalpies by 0.05 eV per atom and volumes by 1.5% on average. Its competing phases and elements may have used any of our builds. Put on one zero, their energies agreed within 0.13 meV per atom in nine of ten, but about one magnetic run in fifty ended in another state."}, "notes": ["A learned potential took the relaxation's first steps, and DFT finished it. No distortion of lower symmetry was looked for, except any that an order of spins or orbitals brings, so the crystal may be unstable against one.", "The values with spin–orbit coupling rest on a further run, with no atom moved. All the others leave it out. In our tests on six compounds, our DFT code and VASP differed by 0.01 eV per atom on average in the coupling's effect on the formation energy.", "The hull is built from a list of measured and predicted phases of these elements, in the same method. Most of those were relaxed by a learned potential and then loosely by DFT, which in a few left the potential's cell as it was.", "In our tests the cohesive energies of 22 transition metals missed by 0.4 eV per atom on average, and a compound carries its elements' errors in proportion.", "The states at the Fermi level are averaged over about 0.1 eV.", "The formation energy is relative to fcc Pt and grey Sn.", "r²SCAN puts grey tin, the reference for Sn, about 0.1 eV per atom too far below white tin, the metal (against the real difference in Mehl et al., arXiv:2010.07168). So a metal's formation energy can be about 0.1 eV too high for each Sn atom, as our fit to measured intermetallics also finds, with a wide scatter. That changes its energy above the hull only where elemental Sn is a competing phase."], "caution": "Some of these results are doubtful; see the notes after them.", "structure": {"cell": {"a": 6.158, "b": 3.974, "c": 6.401}, "sites": [["Pt", "4c", 0.0078, 0.25, 0.1929], ["Sn", "4c", 0.1927, 0.25, 0.5934]], "relaxed_in": "r²SCAN", "before_relaxation": {"source": "a calculated one from the Alexandria database", "space_group": "Pnma", "cell": {"a": 6.201, "b": 4.027, "c": 6.412}, "sites": [["Pt", "4c", 0.0089, 0.25, 0.1914], ["Sn", "4c", 0.1911, 0.25, 0.5958]]}}, "values": {"formation_energy_eV_per_atom": -0.53, "energy_above_hull_meV_per_atom": 77, "cohesive_energy_eV_per_atom": 5.0, "band_gap_eV": 0.0, "states_at_fermi_level_per_eV_per_atom": 0.22, "unenhanced_sommerfeld_coefficient_mJ_per_K2_per_mol_of_atoms": 0.52, "density_g_per_cm3": 13.31, "volume_Å3_per_atom": 19.58, "magnetic_order": "none", "formation_energy_with_spin_orbit_eV_per_atom": -0.488, "band_gap_with_spin_orbit_eV": 0.0, "states_at_fermi_level_with_spin_orbit_per_eV_per_atom": 0.23, "dimensions_of_bonding": 3, "is_polar": false, "nearest_neighbours_Å": {"Pt–Sn": 2.67}, "neighbours": {"Pt": "6 Sn at 2.67 to 2.80 Å and 4 Pt (2 at 3.16 and 2 at 3.17 Å)", "Sn": "6 Pt at 2.67 to 2.80 Å and 2 Sn at 3.32 Å"}, "lowest_mixture_of_other_formulas": [{"formula": "Pt4Sn5", "space_group": "P6_3/mmc", "share_of_atoms": 0.643, "formation_energy_eV_per_atom": -0.538, "structure_is_from": "OQMD"}, {"formula": "Pt3Sn2", "space_group": "Cmcm", "share_of_atoms": 0.357, "formation_energy_eV_per_atom": -0.496, "structure_is_by_analogy": true}], "energy_above_that_mixture_meV_per_atom": -7}, "measured": ["Measured on PtSn (B8_1, P63/mmc): band gap 0 eV (a metal, no gap).", "Measured on PtSn (niggliite, nickeline group, P63/mmc): density 13.18 g/cm³.", "Measured on PtSn (P63/mmc): formation enthalpy -117.2 kJ/mol, or -0.6071 eV/atom (298 K, direct calorimetry).", "Measured on SnPt (P63/mmc): formation enthalpy -117 kJ/mol (give or take 0.022, at 298 K, by direct calorimetry).", "Measured on PtSn (P63/mmc): formation enthalpy -117.2 kJ/mol (298 K, direct calorimetry).", "Measured on SnPt (P63/mmc): volume 19.81 Å³/atom (diffraction).", "Measured on SnPt (P63/mmc): volume 19.78 Å³/atom (diffraction)."], "notes_on_the_results": {"notes": ["The crystal lies 77 meV per atom above another structure of this formula, a measured one (COD 1539840) in space group P6_3/mmc. That structure has a formation energy of −0.607 eV per atom and 20.2 Å³ per atom, and is listed with 4 atoms in its primitive cell. On its own mesh of k-points, that structure's gap is zero in r²SCAN.", "The relaxed crystal is itself among the listed phases, one built by analogy with a form of PdSn.", "No lower state came from starting with parallel spins.", "Its electrons could fill whole bands, but these overlap the next by at least 1.83 eV."]}, "run_times": {"relaxation_and_ground_state": ["The learned potential PET-MAD, first guess at the structure, which DFT may not use (8 atoms): 10 s on 4 vCPUs (AMD EPYC).", "Our DFT code, r²SCAN single point, 5 runs (8 atoms): from 12 s (54 k-points, spin-polarised) to 22 s (192 k-points, spin-polarised, light settings) on 4 vCPUs (Intel Xeon), summing to 84 s.", "Our DFT code, r²SCAN relaxation, 2 runs (8 atoms, 6 steps): 13 s (240 k-points) and 15 s (540 k-points) on 16 vCPUs (Intel Xeon).", "Our DFT code, r²SCAN single point with band energies (8 atoms, 300 k-points, bands at 256 k-points): 8 s on 16 vCPUs (AMD EPYC).", "Our DFT code, r²SCAN single point with density of states (8 atoms, 128 k-points, 1,024-point k-mesh for the density of states): 28 s on 4 vCPUs (Intel Xeon).", "Our DFT code, r²SCAN+SOC single point with density of states (8 atoms, 128 k-points, 1,024-point k-mesh for the density of states): 19 s on 16 vCPUs (AMD EPYC).", "Together these used 23 vCPU-minutes."]}}